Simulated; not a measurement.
{"formula": "Ti5Sn2C3", "space_group": "R-3m", "property": "optical response and colour of a metal", "method": {"name": "r²SCAN", "program": "dft", "known_error": "In our tests on 21 metals, its reflectance near 633 nm missed the measured one by 4 percentage points in the median, but by 19 to 28 in copper, TiN and AuAl₂, and in an earlier test by 38 in VN."}, "notes": ["The spectrum is that of independent particles, without local fields or spin–orbit coupling. The free electrons' damping isn't calculated, but taken as 0.1 eV. The transitions between bands are smeared by 0.1 eV, and their lifetimes, which would smooth peaks and dips, are left out.", "A reflectance is a flat surface's at normal incidence, and the colour is that of its mirror reflection in daylight. They and ε are means over polarisations. The film is free-standing and has that mean ε, and the sunlight is AM1.5G. The sphere is far smaller than the wavelength, and a value for a range is a mean over photon energy. The dip is the lowest clear local minimum from 390 to 750 nm, and its place is only rough.", "The lowest plasmon is taken as the first energy at which ε₁ rises through zero with an ε₂ under 2, or under 5 if that zero is sharp. The strongest peak of energy loss can lie far higher. Over 8 eV ε₁ often grazes zero, so the plasmon can be many eV wide, and another zero could have counted. Its energy hasn't been tested against measurement."], "values": {"unscreened_plasma_energy_of_free_electrons_eV": 4.05, "least_unscreened_plasma_energy_over_polarisations_eV": 2.45, "polarisation_of_plasmon_and_onset": "across c", "lowest_plasmon_eV": 16.21, "interband_onset_eV": null, "reflectance_percent": {"450 nm": 47, "550 nm": 47, "633 nm": 47, "650 nm": 48}, "permittivity_at_633_nm": {"ε1": 4.6, "ε2": 17}, "dip_in_reflectance": {"wavelength_nm": 400, "reflectance_percent": 44}, "interband_ε2": {"0.5 eV": 47, "0.75 eV": 37, "1 eV": 26, "1.25 eV": 25, "1.5 eV": 20, "2 eV": 16, "3 eV": 14, "5 eV": 10}, "colour_CIELAB": {"L*": 74, "a*": -1, "b*": 0, "C*": 1}, "sunlight_absorbed_by_an_opaque_piece_percent": 47, "daylight_through_a_10_nm_film_percent": 26, "width_of_hyperbolic_range_eV": 0.0, "absorption_of_a_small_sphere_in_water_um2_per_um3": {"400 to 700 nm": 13, "700 to 1350 nm": 6.1}, "mean_interband_ε2_from_800_to_2500_nm": 30}, "structure": {"cell": {"a": 3.149, "c": 48.572}, "sites": [["Ti", "3a", 0, 0, 0], ["Ti", "6c", 0, 0, 0.1895], ["Ti", "6c", 0, 0, 0.2855], ["Sn", "6c", 0, 0, 0.0957], ["C", "3b", 0, 0, 0.5], ["C", "6c", 0, 0, 0.3596]], "relaxed_in": "r²SCAN", "starting_structure": "a calculated one, made by putting other elements into a structure from the Materials Project or the Crystallography Open Database and relaxing it with the learned potential PET-OMat"}, "ground_state": {"method": "r²SCAN", "program": "dft", "energy_above_hull_meV_per_atom": 0, "magnetic_order": "none"}, "notes_on_the_results": {"notes": ["The free electrons' plasma energy is 4.05 eV (4.6 across c and 2.4 along c). The plasmon is given for light polarised across c, where the crystal conducts best. That polarisation's ε₁ first rises through zero at 1.52 eV, but with an ε₂ of 21 that is too damped to count as a plasmon. The lowest zero that is sharp, or has little loss, is the plasmon at 16.21 eV.", "Up to 8 eV, the mean ε₂ of the transitions between bands has a local peak of 19 at 3.4 eV. For light polarised across c, the ε₂ of the transitions between bands is already over 1 at 0.3 eV, the lowest energy that is looked at, so no onset is given. A clear window, in which it stays under 1 just above the plasmon, is looked for only where the plasmon lies under 5 eV.", "At 633 nm, depending on the polarisation, it reflects 50% across c and 42% along c, a contrast of 7 points by the unrounded values.", "The absorption of a small sphere of it in water has no strong, clear peak between 0.5 and 5 eV, but rises to 49 μm² per μm³ by 5 eV. The sphere's plasmon needs ε₁ near −3.5 and a small ε₂.", "From 3.52 eV to 4.57 eV, ε₁ is negative for one polarisation and positive for another, and that is the widest of several such stretches. But to count as hyperbolic it has to be larger in size than ε₂ in both, and no such range is 0.05 eV wide. Within that stretch it comes nearest at 4.41 eV, where ε is −3.0 + 14i across c and 3.7 + 17i along c."]}, "run_times": {"this_property": ["r²SCAN single point with independent-particle optics (10 atoms, 484 k-points, 121 bands, k·p interpolation between the k-points): 80 s on 4 vCPUs (AMD EPYC)."]}}